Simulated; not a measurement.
{"formula": "SiC", "space_group": "F-43m", "property": "point defect", "of": {"defect": "B on Si's site"}, "method": {"name": "DD-RSH-CAM supercell at one k-point, with the atoms relaxed from where r²SCAN left them after a search in PBEsol, and corrected for its size, with r²SCAN's changes of energy in a larger supercell of 144 atoms", "program": "VASP 6.6.1, with our DFT code for the band gap and the permittivities, and pydefect 0.10.1 for the correction", "known_error": "Four deep acceptors' levels were 0.4 to 1.2 eV deeper than measured; those tests had no larger supercell and no relaxation in the hybrid."}, "notes": ["Charges from +1 to −1 were calculated, in a supercell of 72 atoms whose images lie 9.7 Å apart. There, at one mean-value k-point, away from Γ, VASP relaxed six defect structures with PBEsol, and then, with r²SCAN, the best at each charge that the defect held. A relaxation stops, often at its first step in the second functional, once it is predicted to gain under 4 meV more in the first or 8 meV in the second, and that gain is counted. One that runs out of steps may have up to 50 meV left. The size correction (after Kumagai and Oba) uses a static permittivity of 9.8.", "The remaining notes are on the crystal's structure and ground state.", "The gap in r²SCAN is typically 20 to 30% too narrow, by our tests."], "caution": "Some of these results are doubtful; see the notes after them.", "values": {"stable_charges": null, "transition_levels": null}, "structure": {"cell": {"a": 4.356}, "sites": [["Si", "4a", 0, 0, 0], ["C", "4c", 0.25, 0.25, 0.25]], "relaxed_in": "r²SCAN", "starting_structure": "a measured one from the Crystallography Open Database"}, "ground_state": {"method": "r²SCAN", "program": "our DFT code", "energy_above_hull_meV_per_atom": 0, "magnetic_order": "none"}, "notes_on_the_results": {"notes": ["VASP then relaxed the perfect cell and two of the defect's structures in DD-RSH-CAM, on the same lattice. The perfect cell's atoms hardly moved. The valence-band top is the perfect cell's highest level, moved by r²SCAN's step from its k-point to the true top, and the gap of 2.5 eV is DD-RSH-CAM's by our DFT code. DD-RSH-CAM's share of exact exchange falls from 100% at short range to 15% at long range, which is the inverse of the crystal's electronic permittivity, and is half way between at 0.3 Å.", "With r²SCAN, VASP also relaxed the states that are stable or nearly so in a larger supercell, of 144 atoms whose images lie 12.7 Å apart, and corrected them likewise. That changed their energies by −0.01 eV at −1. DD-RSH-CAM wasn't run in that cell, and its energies at those charges are given the same changes.", "Its levels in DD-RSH-CAM aren't settled, since at a charge of 0 a carrier has a wide orbital, which in so small a cell gains up to 0.3 eV too much by exchange with itself.", "Counting from the valence-band top, the study from r²SCAN's energies, in HSE06's gap of 2.2 eV, has (0/−1) shallow, about 0.18 eV from the valence-band top by a hydrogen-like model.", "These further numbers aren't settled. By DD-RSH-CAM's own states, at 0 and −1, (0/−1) lies 0.58 eV above the valence-band top. The energy of so spread a hole depends on the cell. At its one k-point, the perfect crystal's highest filled level lies 0.10 eV below the valence-band top, and the hole gains up to 0.31 eV by exchange with itself.", "The remaining notes are on the crystal's structure and ground state.", "One structure of this formula that might lie lower, SiC (space group R3m, with 98 atoms in its primitive cell), went uncalculated, so the energy above the hull may be too low."]}, "run_times": {"this_property": ["Our DFT code, r²SCAN DFPT permittivity and Born charges with their ground state (2 atoms, 432 k-points, 432-point k-mesh for the density and further k-points of its own for the field's response): 5 s on 4 vCPUs (Intel Xeon Platinum 8488C).", "Our DFT code, RPA@r²SCAN dielectric matrix at one q-point with its ground state (2 atoms, 16 k-points, 186 empty bands, 150 eV screening cutoff): 2 s on 4 vCPUs (Intel Xeon).", "Our DFT code, DD-RSH-CAM single point (2 atoms, 432 k-points): 3 s on 16 vCPUs (AMD EPYC).", "Our DFT code, DD-RSH-CAM's screened stand-in single point with band energies (2 atoms, 432 k-points, bands at 1 k-point): 5 s on 16 vCPUs (AMD EPYC).", "Our DFT code, r²SCAN single point (2 atoms, 432 k-points): 3 s on 4 vCPUs (AMD EPYC).", "Our DFT code, HSE06 single point with band energies (2 atoms, 432 k-points, bands at 1 k-point): 4 s on 16 vCPUs (AMD EPYC).", "Our DFT code, r²SCAN single point with band energies (2 atoms, 10×10×10 k-mesh, bands at 4 k-points): 3 s on 4 vCPUs (AMD EPYC).", "Our DFT code, r²SCAN DFPT Γ-point phonons, permittivity and Born charges with their ground state (2 atoms, 432 k-points, 432-point k-mesh for the density and further k-points of its own for the field's response): 5 s on 4 vCPUs (AMD EPYC).", "pydefect, finite-size charge corrections, 7 runs: 2 to 4 s each on 4 vCPUs, summing to 17 s.", "Its runs, timed or not, include those on the perfect crystal, and the semilocal search for the defect's structures."]}}